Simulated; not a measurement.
{"formula": "Sc2WO6", "space_group": "P321", "property": "band gap under pressure", "method": {"name": "r²SCAN, from cells of slightly less and more volume with the shape and atoms relaxed, at 0 K", "program": "dft", "known_error": "In our tests of r²SCAN on nine mostly stiff crystals without moments, the gap's dE/d ln V was on average 1.0 eV from the measured one and its dE/dP 7 meV per GPa, though a soft crystal's error per GPa can be many times that."}, "notes": ["The slopes leave out spin–orbit coupling, which can change them.", "The remaining notes are on the crystal's structure and ground state.", "In a wide-gap oxide of Ti, V, Nb, Ta, Mo or W, the gap in r²SCAN is typically 0 to 15% below the measured edge of absorption, by our tests."], "caution": "Some of these results are doubtful; see the notes after them.", "structure": {"cell": {"a": 8.737, "c": 4.773}, "sites": [["Sc", "3e", 0.3665, 0, 0], ["Sc", "3f", 0.7027, 0, 0.5], ["W", "1a", 0, 0, 0], ["W", "2d", "1/3", "2/3", 0.4995], ["O", "6g", 0.0891, 0.2094, 0.2226], ["O", "6g", 0.1245, 0.5805, 0.2746], ["O", "6g", 0.2229, 0.4568, 0.7248]], "relaxed_in": "r²SCAN", "starting_structure": "a guess, made by putting other elements into another crystal's structure, and relaxing or resizing it with learned potentials"}, "values": {"gap_slope_with_pressure_meV_per_GPa": null, "gap_slope_with_log_volume_eV": null, "least_direct_gap_slope_with_log_volume_eV": -1.62, "hydrostatic_bulk_modulus_GPa": 171}, "ground_state": {"method": "r²SCAN", "program": "dft", "energy_above_hull_meV_per_atom": 0, "band_gap_eV": 3.49, "band_gap_with_spin_orbit_eV": 3.44, "magnetic_order": "none"}, "notes_on_the_results": {"notes": ["With 2% less and more volume (steps of 0.02 in ln V), and the shape and atoms relaxed, the pressure changes by +3.55 and −3.29 GPa, which is a bulk modulus of 171 GPa. Each 1% of volume changes a by 0.28% and c by 0.43%.", "The r²SCAN gap changes by +39 meV when squeezed and by −48 meV when stretched. Those make no single slope, as the top of the valence bands moves to another k-point when squeezed. The squeezed side alone gives a dE/d ln V of −1.94 eV and the stretched side −2.38, and neither counts as a result.", "The least direct gap changes by +32 meV when squeezed and by −33 meV when stretched, so its dE/d ln V is −1.62 eV and its dE/dP is 9.5 meV per GPa."]}, "run_times": {"this_property": ["r²SCAN relaxation in a fixed cell, 5 runs (27 atoms, 180 k-points): from 26 s (2 steps) to 52 s (4 steps) on 16 vCPUs (AMD EPYC), summing to 3.2 min.", "r²SCAN single point with band energies, 3 runs (27 atoms, 36 k-points, bands at 15 k-points): 24 to 26 s each on 4 vCPUs (AMD EPYC), summing to 74 s.", "Together these used 56 vCPU-minutes."]}}